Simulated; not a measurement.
{"material": "amorphous Ge₃₈In₁₀Se₅₂", "family": "infrared chalcogenide glasses", "design": {"base": "Se", "second": "Ge", "second_percent": 38, "third": "In", "third_percent": 10, "fourth": null, "fourth_percent": 0}, "nominal_atomic_percent": {"Ge": 38.0, "In": 10.0, "Se": 52.0}, "method": "One cell of this glass, which learned potentials quenched from the melt and DFT then relaxed. One cell's values scatter about the glass's. The melts were cooled under a load, which was chosen to bring six trial glasses near their measured densities. So fast a quench leaves more disorder than a real glass has, and the composition may really crystallise or unmix. VASP then calculated the cells in r²SCAN+rVV10 at one k-point, without spin. A cell counts as relaxed if no force is over 0.15 eV/Å. A learned potential proposes how the ions follow a strain or a field, and directions in which it slides are pinned. That can leave one cell's modulus a fifth too high. The moduli are Voigt's averages, an upper bound. Neighbours are counted within 0.4 Å of the sum of their covalent radii but not across four-membered rings, and their means are over the atoms. The mean bond length averages each kind of bond's median. The formation energy is from the elements' crystals and molecules, whose runs had their own cutoff and k-meshes, with no correction. The electrons' responses are plain r²SCAN's. The spectrum is of independent electrons on a finer mesh, with the empty bands raised by HSE06's shift. Tauc's line is fitted where α is 100,000 to 400,000 per cm. The index is at 1550 nm, from that spectrum alone. The index leaves out the defects' absorption, below the Tauc gap or under 0.25 eV in r²SCAN. A nearly gapless cell's index can be a fifth from the others'.", "check_against_measurements": {"summary": "Against measurements on chalcogenide films and glasses, this method's mean error, and its root-mean-square error in a change, were: density 3% low and 4% (32 cases, and 1 with no value); Young's modulus 14% low and 20% (32 cases); index 7% high and 11% (18 cases); dielectric constant κ 4% high and 24% (8 cases, and 2 with no value); Tauc gap 22% low and 29% (27 cases). Over amorphous materials of all sorts, they were 1% high and 2% for 50 bond lengths, and 1% high and 13% for 53 coordination numbers. Between like materials the Tauc gap did no better than predicting no change. There were too few cases to judge dielectric constant κ. No formation energy or thermal conductivity was compared.", "properties": {"density": {"bar": "met", "least_change_taken_as_resolved": "10%"}, "Young's modulus": {"bar": "missed, with an error in a change of 20%, against a bar of 13% and 44% for predicting no change", "least_change_taken_as_resolved": "22%"}, "refractive index": {"bar": "missed, with an error in a change of 11%, against a bar of 3.5% and 22% for predicting no change", "least_change_taken_as_resolved": "13%"}, "mean bond length": {"bar": "missed, with an error in a change of 2.7% among films, against a bar of 2% and 22% for predicting no change", "least_change_taken_as_resolved": "4%"}, "mean coordination number": {"bar": "missed, with an error in a change of 13% (15% among films), against a bar of 10% and 69% for predicting no change", "least_change_taken_as_resolved": "17%"}}, "failed": {"Tauc gap, between like materials": "an error in a change of 29%, against a bar of 9% and 24% for predicting no change"}}, "atoms_in_the_cell": {"Ge": 38, "In": 10, "Se": 52}, "density_g_per_cm3": 5.009, "youngs_modulus_gpa": 32.278, "mean_coordination": 3.06, "mean_bond_length_angstrom": 2.536, "formation_energy_ev_per_atom": -0.221, "bulk_modulus_gpa": 23.744, "shear_modulus_gpa": 12.673, "failures": [], "structure_from_the_learned_potential": {"cubic_cell_side_angstrom": 13.883, "positions_angstrom": {"Ge": [[8.991, 2.806, 9.219], [12.971, 1.408, 1.001], [7.533, 2.316, 13.321], [5.259, 10.096, 5.277], [9.258, 7.39, 10.978], [4.045, 0.82, 0.521], [0.947, 6.589, 2.838], [2.973, 6.272, 4.486], [7.949, 12.775, 0.09], [12.272, 4.441, 8.48], [3.635, 12.155, 12.424], [12.997, 6.887, 5.934], [9.035, 12.179, 6.818], [4.46, 5.018, 10.367], [3.812, 3.057, 3.777], [1.9, 11.13, 1.835], [4.343, 11.62, 2.112], [13.331, 2.639, 11.396], [11.834, 11.669, 0.646], [0.103, 2.835, 4.471], [11.301, 6.61, 9.44], [10.521, 6.682, 13.089], [7.675, 10.117, 5.918], [0.755, 9.655, 0.06], [6.65, 5.226, 2.974], [12.564, 4.454, 5.988], [5.436, 12.658, 0.217], [3.21, 3.0, 11.33], [3.872, 8.597, 3.822], [7.684, 0.905, 8.293], [11.573, 11.856, 7.699], [7.036, 5.628, 10.64], [4.045, 8.159, 12.63], [0.768, 13.462, 7.333], [9.922, 0.39, 2.199], [2.461, 0.852, 10.224], [11.972, 9.452, 11.833], [7.377, 8.242, 12.353]], "In": [[5.302, 8.101, 8.45], [10.414, 13.195, 10.607], [0.531, 5.944, 12.087], [7.333, 7.75, 2.099], [8.967, 6.83, 5.863], [6.027, 3.98, 6.837], [11.434, 5.38, 2.669], [1.072, 10.28, 6.47], [4.575, 13.739, 6.777], [12.716, 12.659, 4.41]], "Se": [[2.222, 3.733, 5.42], [0.46, 4.217, 9.611], [12.393, 0.21, 6.655], [2.112, 13.757, 13.377], [1.162, 7.642, 6.789], [10.211, 12.354, 3.466], [8.319, 0.51, 6.023], [10.344, 4.622, 4.957], [13.269, 7.955, 10.413], [2.845, 6.826, 10.848], [2.356, 10.1, 12.042], [8.39, 4.65, 7.853], [6.399, 6.176, 13.034], [6.405, 6.178, 5.248], [5.384, 12.227, 4.157], [7.626, 0.722, 1.902], [12.682, 7.663, 3.567], [5.619, 2.015, 8.69], [8.007, 9.563, 0.277], [10.993, 0.127, 0.0], [4.856, 2.738, 13.17], [4.191, 5.632, 7.99], [2.779, 1.355, 2.513], [4.144, 5.081, 2.489], [4.064, 12.963, 10.228], [12.305, 10.462, 5.744], [11.173, 7.853, 7.287], [1.638, 9.62, 3.74], [7.833, 8.551, 7.801], [7.743, 0.347, 11.943], [5.66, 9.288, 10.926], [0.673, 11.58, 8.736], [11.29, 2.333, 9.111], [8.951, 8.933, 4.188], [12.908, 11.577, 12.177], [1.456, 3.463, 12.88], [11.422, 2.105, 2.823], [9.425, 5.722, 1.104], [8.531, 3.8, 11.355], [4.042, 10.171, 7.356], [2.198, 1.392, 7.874], [4.728, 9.287, 1.706], [13.853, 4.334, 2.361], [1.571, 7.232, 0.552], [1.702, 12.703, 5.322], [11.711, 8.534, 0.121], [5.72, 2.239, 4.839], [9.991, 9.735, 10.622], [0.191, 0.402, 10.641], [13.839, 12.81, 2.026], [12.067, 4.945, 12.755], [7.794, 12.498, 8.96]]}}, "structure_relaxed_by_dft": {"cubic_cell_side_angstrom": 13.85, "positions_angstrom": {"Ge": [[8.865, 2.838, 9.306], [12.648, 1.712, 0.432], [7.661, 2.253, 13.285], [5.239, 10.045, 5.242], [9.168, 7.478, 10.999], [4.12, 0.715, 0.504], [0.991, 6.485, 2.865], [2.982, 6.219, 4.645], [7.959, 12.573, 13.667], [12.185, 4.425, 8.575], [3.679, 12.04, 12.282], [13.005, 6.848, 5.955], [9.068, 12.21, 6.634], [4.339, 4.867, 10.187], [3.738, 3.007, 3.699], [1.868, 11.116, 1.761], [4.347, 11.452, 1.998], [13.426, 2.61, 11.558], [11.917, 11.593, 0.768], [13.741, 2.778, 4.327], [11.242, 6.665, 9.452], [10.466, 6.67, 13.054], [7.668, 10.152, 5.858], [0.797, 9.599, 13.842], [6.618, 5.215, 3.176], [12.499, 4.41, 6.044], [5.468, 12.472, 0.096], [3.355, 2.915, 11.431], [3.815, 8.526, 3.845], [7.693, 0.879, 8.312], [11.564, 11.778, 7.564], [6.721, 5.793, 10.514], [4.073, 8.168, 12.598], [0.748, 13.552, 7.357], [9.864, 0.382, 2.026], [2.534, 0.844, 10.239], [12.004, 9.437, 11.877], [7.382, 8.426, 12.465]], "In": [[5.323, 7.947, 8.712], [10.508, 13.065, 10.467], [0.538, 5.931, 12.071], [7.345, 7.691, 2.26], [8.863, 6.889, 6.05], [5.843, 3.874, 6.833], [11.307, 5.445, 2.763], [1.309, 10.307, 6.455], [4.508, 13.581, 6.8], [12.91, 12.741, 4.404]], "Se": [[2.038, 3.509, 5.297], [0.435, 4.188, 9.695], [12.312, 0.269, 6.687], [2.192, 13.703, 13.237], [1.227, 7.578, 6.766], [10.355, 12.521, 3.512], [8.359, 0.627, 6.023], [10.249, 4.64, 5.057], [13.259, 7.949, 10.407], [2.921, 6.793, 10.723], [2.338, 10.05, 11.914], [8.206, 4.656, 7.892], [6.296, 6.313, 12.951], [6.263, 6.243, 5.436], [5.228, 12.191, 4.08], [7.529, 0.361, 1.75], [12.692, 7.619, 3.601], [5.589, 1.873, 8.669], [8.145, 9.526, 0.534], [10.914, 13.777, 13.704], [5.004, 2.705, 13.24], [3.727, 4.976, 7.902], [2.744, 1.338, 2.37], [4.157, 5.086, 2.506], [4.092, 12.879, 10.095], [12.468, 10.468, 5.635], [11.197, 7.888, 7.271], [1.627, 9.641, 3.714], [7.926, 8.792, 7.846], [7.815, 0.402, 11.731], [5.73, 9.677, 11.239], [0.68, 11.638, 8.715], [11.181, 2.384, 9.346], [8.993, 8.887, 4.225], [13.034, 11.514, 12.279], [1.575, 3.458, 12.933], [11.095, 2.393, 2.222], [9.333, 5.737, 1.108], [8.245, 3.93, 11.342], [4.034, 10.174, 7.309], [2.243, 1.483, 7.928], [4.721, 9.097, 1.696], [13.708, 4.342, 2.282], [1.635, 7.139, 0.561], [1.718, 12.922, 5.297], [11.804, 8.403, 0.151], [5.629, 2.17, 4.814], [10.0, 9.832, 10.734], [0.221, 0.433, 10.671], [0.057, 12.819, 1.943], [11.952, 4.889, 12.623], [7.926, 12.415, 8.873]]}}, "run_times": ["melt and quench on a learned NEP in LAMMPS, and an anneal on PET-MAD-S 1.6, 6 runs (100 atoms): 767 to 816 s each on 4 vCPUs (Intel Xeon).", "r²SCAN+rVV10 relaxation in VASP, 6 runs (100 atoms): 419 to 1,007 s each on 16 vCPUs (AMD EPYC, Intel Xeon).", "r²SCAN response to a field in VASP, 4 runs (100 atoms): 1,548 to 4,088 s each on 16 vCPUs (AMD EPYC).", "r²SCAN+rVV10 force constants in VASP, 4 runs (100 atoms): 353 to 699 s each on 16 vCPUs (AMD EPYC, Intel Xeon).", "r²SCAN+rVV10 elastic constants in VASP, 6 runs (100 atoms): 676 to 1,007 s each on 16 vCPUs (AMD EPYC, Intel Xeon).", "HSE06 levels in VASP, 4 runs (100 atoms): 145 to 187 s each on 16 vCPUs (AMD EPYC, Intel Xeon).", "r²SCAN optical spectrum in VASP, 4 runs (100 atoms): 354 to 634 s each on 16 vCPUs (AMD EPYC, Intel Xeon)."]}